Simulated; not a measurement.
{"formula": "BaFe2Al3", "space_group": "Cmcm", "property": "Bader charges", "method": {"name": "r²SCAN, with Bader's analysis of the density", "program": "our DFT code", "known_error": "In our tests on over 100 crystals, our DFT code's and VASP's mean charges of an element differed by 0.01 e in the median, and by about 0.3 e at most, in perchlorates, where our DFT code's match a calculation with all the electrons."}, "notes": ["Sites are numbered by element in the order of the structure's list, and are given only where an element's atoms differ by 0.05 e or more.", "A Bader charge is not an oxidation state: in a salt it's usually smaller, and in an alloy it also counts how the atoms share the space.", "Our own script averages the atoms' charges, and gives any maximum of the density on a bond between two like atoms of a non-metal or metalloid to those atoms.", "Electrons between the atoms, as in an electride, count as an atom's unless the density has a maximum there.", "The remaining notes are on the crystal's structure and ground state.", "r²SCAN puts the magnetic metals Cr, Fe and Co too low in energy beside many of their compounds, so one that has been made can seem unstable, most of all where that element is among its competing phases.", "r²SCAN can give a metal moments that are too large, or that the real one lacks, and can choose the wrong order."], "values": {"mean_charges_e": {"Ba": 1.09, "Fe": -1.24, "Al": 0.46}, "charges_of_unlike_sites_e": {"Al1": 0.52, "Al2": 0.43}, "mean_basin_volumes_Å3": {"Ba": 26.7, "Fe": 20.9, "Al": 16.2}}, "structure": {"cell": {"a": 10.969, "b": 8.341, "c": 5.117}, "sites": [["Ba", "4c", 0, 0.1502, 0.25], ["Fe", "8e", 0.3022, 0, 0], ["Al", "4c", 0, 0.559, 0.25], ["Al", "8g", 0.2082, 0.7659, 0.25]], "relaxed_in": "r²SCAN", "starting_structure": "a calculated one from the Alexandria database"}, "ground_state": {"method": "r²SCAN", "program": "our DFT code", "energy_above_hull_meV_per_atom": 71, "magnetic_order": "antiferromagnetic"}, "run_times": {"this_property": ["Our DFT code, r²SCAN single point with Bader charges (12 atoms, 360 k-points, spin-polarised): 91 s on 16 vCPUs (Intel Xeon)."]}}